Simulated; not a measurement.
{"formula": "NaLa2RhO6", "space_group": "P2_1/c", "property": "magnetic ground state among collinear orders", "method": {"name": "r²SCAN", "program": "dft", "known_error": "On insulators without a U in our tests, it told rightly whether a magnet has a net moment or is an antiferromagnet in 124 of 135, missed measured ordered moments by 0.4 μB on average, and gave an order to 9 of 22 that really have none. Its competing phases and elements may have used any of our builds. Put on one zero, their energies agreed within 0.13 meV per atom in nine of ten, but about one magnetic run in fifty ended in another state."}, "notes": ["The moments are spins alone, and a site's is that within a sphere whose radius is about 0.4 of its atom's shortest bond. That holds only a third to three quarters of a 4d or 5d ion's spin.", "A label such as O1 counts that element's sites, in the structure's order."], "caution": "Some of these results are doubtful; see the notes after them.", "structure": {"cell": {"a": 5.572, "b": 5.905, "c": 9.698, "beta": 123.93}, "sites": [["Na", "2a", 0, 0, 0], ["La", "4e", 0.2302, 0.0666, 0.7447], ["Rh", "2d", 0.5, 0, 0.5], ["O", "4e", 0.1573, 0.1758, 0.4504], ["O", "4e", 0.2803, 0.7243, 0.445], ["O", "4e", 0.3661, 0.038, 0.2646]], "relaxed_in": "r²SCAN", "starting_structure": "a calculated one from the Alexandria database"}, "values": {"magnetic_order": "ferromagnetic", "kind_of_order_is_decided_in_this_method": false, "net_moment_μB_per_formula_unit": 2.0, "magnetisation_T": 0.18, "site_moments_μB": {"Rh": 0.93, "O1": 0.09, "O2": 0.21, "O3": 0.07}, "list_of_orders": [{"order": "parallel spins", "energy_meV_per_magnetic_atom": 0}, {"order": "spins opposed in none of the Rh–Rh pairs at 5.57 Å, half at 5.68 Å and all at 5.91 Å", "energy_meV_per_magnetic_atom": 3.3}, {"order": "spins opposed in all of the Rh–Rh pairs at 5.57 Å, half at 5.68 Å and all at 5.91 Å", "energy_meV_per_magnetic_atom": 5.2}, {"order": "spins opposed in all of the Rh–Rh pairs at 5.57 Å, all at 5.68 Å and none at 5.91 Å", "energy_meV_per_magnetic_atom": 5.7}]}, "ground_state": {"method": "r²SCAN", "program": "dft", "energy_above_hull_meV_per_atom": 0}, "notes_on_the_results": {"notes": ["By their coarse meshes of k-points, the list's energies can be several meV off.", "The magnetic order is undecided, since the lowest states are too close to rank with confidence. One of them has opposed spins and no net moment, and the values are for another.", "This is the lowest state found from ten collinear starts. The list's distances and energies, per Rh, are from rougher runs with fewer k-points, on the structure relaxed from parallel spins. With the two compared states relaxed and with the full k-points, the best other state of short period (spins opposed in all of the pairs at 5.57 Å, half at 5.68 Å and all at 5.91 Å) lies 4.2 meV per Rh higher. An order that turns over less often, as with two layers up and two down, or unevenly, as with one spin in four, lies closer to parallel spins, at +2.9 meV per Rh with the full k-points, but isn't counted as the best other state. The gap depends on the order: in r²SCAN and on the same k-points, another state, with opposed spins and no net moment, has a gap of 0.31 eV. The list leaves out further states, from +6.8 up.", "Without a U, the gap in r²SCAN of a compound with moments on an open d shell can be several times too narrow.", "The ground state leaves out spin–orbit coupling, which is strong on Rh, and can change or remove the moments, and with them the order and any gap."]}}